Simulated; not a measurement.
{"formula": "Cs2RbIrO4", "space_group": "I-4m2", "property": "a calculation that gave no result", "of": {"calculation": "a fit to the energies of spin orders", "settings": {"transition": "Néel"}}, "method": {"name": "a fit to the energies of spin orders, for the crystal as relaxed in r²SCAN", "program": "The DFT code for the ground state"}, "notes": ["The remaining notes are on the crystal's structure and ground state.", "The magnetic orders were compared without spin–orbit coupling, which is strong on Ir, and can change which is lowest.", "r²SCAN can choose the wrong magnetic order, or give one to a crystal that really has none."], "caution": "The crystal's structure or ground state is in some doubt; see the notes after the results.", "structure": {"cell": {"a": 6.779, "c": 7.638}, "sites": [["Cs", "2a", 0, 0, 0], ["Cs", "2c", 0, 0.5, 0.25], ["Rb", "2b", 0, 0, 0.5], ["Ir", "2d", 0, 0.5, 0.75], ["O", "8h", 0.3067, 0.8067, 0.25]], "relaxed_in": "r²SCAN", "starting_structure": "a calculated one from the Alexandria database"}, "ground_state": {"method": "r²SCAN", "program": "dft", "energy_above_hull_meV_per_atom": 12, "magnetic_order": "antiferromagnetic"}, "notes_on_the_results": {"notes": ["The script that sets up and analyses its runs stopped with an error, which tells nothing about the crystal or the program.", "The remaining notes are on the crystal's structure and ground state.", "Without a U, the gap in r²SCAN of a compound with moments on an open d shell can be several times too narrow."]}, "run_times": {"this_calculation": ["r²SCAN single point, 8 runs (spin-polarised): from 16 s (16 atoms, 63 k-points) to 50 s (32 atoms, 32 k-points) on 16 vCPUs (Intel Xeon), summing to 3.7 min.", "r²SCAN single point, 4 runs (16 atoms, spin-polarised): from 36 s (54 k-points) to 49 s (63 k-points) on 4 vCPUs (Intel Xeon), summing to 2.8 min.", "UppASD, classical Heisenberg Monte Carlo temperature scan with the model's ground state, unfinished (2 spins and 12 couplings per cell, supercells of some thousands of spins): 39 s on 16 vCPUs (AMD EPYC).", "Together these used 81 vCPU-minutes."]}}